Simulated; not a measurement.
{"formula": "CaCuIn2", "space_group": "Cmcm", "property": "Bader charges", "method": {"name": "r²SCAN, with Bader's analysis of the density", "program": "our DFT code", "known_error": "In our tests on over 100 crystals, our DFT code's and VASP's mean charges of an element differed by 0.01 e in the median, and by about 0.3 e at most, in perchlorates, where our DFT code's match a calculation with all the electrons."}, "notes": ["A Bader charge is not an oxidation state: in a salt it's usually smaller, and in an alloy it also counts how the atoms share the space.", "Our own script averages the atoms' charges, and gives any maximum of the density on a bond between two like atoms of a non-metal or metalloid to those atoms.", "Electrons between the atoms, as in an electride, count as an atom's unless the density has a maximum there."], "values": {"mean_charges_e": {"Ca": 1.36, "Cu": -0.67, "In": -0.35}, "mean_basin_volumes_Å3": {"Ca": 14.7, "Cu": 19.3, "In": 27.2}}, "structure": {"cell": {"a": 4.419, "b": 10.781, "c": 7.427}, "sites": [["Ca", "4c", 0, 0.0667, 0.25], ["Cu", "4c", 0, 0.7841, 0.25], ["In", "8f", 0, 0.3556, 0.0516]], "relaxed_in": "r²SCAN", "starting_structure": "a measured one from the Crystallography Open Database"}, "ground_state": {"method": "r²SCAN", "program": "our DFT code", "energy_above_hull_meV_per_atom": 39, "magnetic_order": "none"}, "run_times": {"this_property": ["Our DFT code, r²SCAN single point with Bader charges (8 atoms, 540 k-points): 18 s on 4 vCPUs (AMD EPYC)."]}}